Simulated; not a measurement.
{"formula": "RhSbS", "space_group": "P2_13", "property": "refractive index and optical absorption", "method": {"name": "r²SCAN by independent particles, moved to HSE06's gap, without excitons, local fields, phonons or spin–orbit coupling", "program": "our DFT code", "known_error": "In our tests on 54 crystals with direct gaps over 1.2 eV, it missed the refractive index measured below the gap by 3% on average, while Abbe numbers were about a quarter too high, and absorption near the edge was often only half the measured."}, "notes": ["If p, d or f levels of Sb form a band edge, spin–orbit coupling mixes them, which can brighten a weak or forbidden transition, though not one that parity forbids.", "The onsets share the error of HSE06's gap. In our tests on 13 compounds of Ru, Rh or Os without moments, to which it gave under 2.3 eV, HSE06's gap was always wider than the measured one, by 0.35 eV on average.", "Coordinates of k are in the reciprocal axes of the conventional cell."], "caution": "Some of these results are doubtful; see the notes after them.", "values": {"refractive_index_at_long_wavelengths": 3.97, "electronic_permittivity": 15.8, "refractive_index_at_589_nm": 5.48, "abbe_number": null, "onset_of_direct_absorption_at_1_per_μm_eV": 1.82, "onset_above_band_gap_eV": 0.32, "onset_of_direct_absorption_at_10_per_μm_eV": 1.91, "direct_absorption_at_589_nm_per_μm": 7.7, "efficiency_of_an_ideal_solar_cell_0.5_μm_thick_by_direct_absorption_percent": 20.8}, "structure": {"cell": {"a": 6.07}, "sites": [["Rh", "4a", 0.261, 0.261, 0.261], ["Sb", "4a", 0.6296, 0.6296, 0.6296], ["S", "4a", 0.8674, 0.8674, 0.8674]], "relaxed_in": "r²SCAN", "starting_structure": "a calculated one from the Materials Project"}, "ground_state": {"method": "r²SCAN", "program": "our DFT code", "energy_above_hull_meV_per_atom": 0, "magnetic_order": "none"}, "notes_on_the_results": {"notes": ["Every transition is moved up by 0.43 eV, which makes the least direct gap 1.82 eV, as in HSE06. The band gap in HSE06 is 1.50 eV, and without phonons nothing is absorbed between the two.", "The transition across r²SCAN's least direct gap, at a point near k = (0.32, 0.28, 0.01), is weak: its Kane energy 2|p|²/m is 0.38 eV, as a mean over polarisations. The first transition at that point whose mean Kane energy is 1 eV or more lies 0.79 eV higher. But absorption is strong just above that gap, so the transition across the least direct gap doesn't describe the edge.", "Up to 9 eV, the mean ε₂, smoothed, has peaks of 27 at 2.4 eV, 22 at 2.8 eV, 19 at 3.8 eV and 6.7 at 8.3 eV.", "Light of 589 nm lies above the direct gap, so the index there is the real part of a complex one, which we haven't tested and which can change fast with the wavelength. The index doesn't rise from 656 nm to 486, where it is 5.37 and 4.26, so it has no Abbe number.", "Sunlight (AM1.5G) offers 28.8 mA/cm² above the band gap of 1.50 eV, of which a film 500 nm thick on a mirror, with no reflection at its front, absorbs 18.9. With only the radiative loss of a perfect absorber with that gap, a film's efficiency would be 20.8%. That counts only direct absorption. With so indirect a gap a real film also absorbs with a phonon's help, as silicon does, and could be far more efficient.", "Spin–orbit coupling, which is left out, narrows the least direct gap by 0.07 eV, and may move the onsets by as much.", "The remaining notes are on the crystal's structure and ground state.", "Only estimates put some other structures of this formula higher, so one may still be lower. They rest partly on a stored DFT result in VASP's r²SCAN+D3, shifted by a fit to the scale of our DFT code's r²SCAN, and partly on a structure that a learned potential relaxed, and DFT didn't.", "Without spin–orbit coupling, a narrow gap in r²SCAN of a compound of Sb, Te, Hg or Tl can be too wide as well as too narrow."]}, "run_times": {"this_property": ["Our DFT code, HSE06 single point with band energies, 2 runs (12 atoms, 5×5×5 k-mesh): 55 s (bands at 1 k-point) and 86 s (bands at 3 k-points) on 16 vCPUs (AMD EPYC).", "Our DFT code, r²SCAN single point with independent-particle optics, 2 runs (12 atoms, 5×5×5 k-mesh): 29 s (1 k-point for the optics, 37 empty bands) and 2.5 min (65 empty bands) on 4 vCPUs.", "Together these used 50 vCPU-minutes."]}}